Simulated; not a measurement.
{"formula": "Zr2CoIr3Si4", "space_group": "P-4m2", "property": "orbital make-up of the electronic states", "method": {"name": "r²SCAN, with Löwdin's projections of the states", "program": "our DFT code", "known_error": "In our tests on 61 crystals, our DFT code and VASP agreed within 0.05 eV on a centre and 1 point on a share nine times in ten, but another choice of orbitals often changes a share by 10 to 60% of itself, and typically moves a centre by 0.1 eV, or by 0.3 for an early metal's d and 0.7 for a metal's p."}, "notes": ["Our DFT code projects the states on free atoms' orbitals, made orthogonal by Löwdin's method, and our own script averages over energy, so counts and shares are approximate.", "A shell's centre is the mean energy of the middle 80% of its filled states, over all its element's atoms, and its marks are the means around their 10% and 90% points. Its count includes its share of the bonds, so a formally empty shell has one too.", "Energies are from the Fermi level, and states are counted down to −12 eV, or −17 for Zr 4d and Si 3p. A shell may have gaps between its marks, so its centre is a mean and needn't be a level. Weight in a distant band can pull a mark far out, and the centre too.", "Densities of states are of both spins, and are converged to about 5%, except beside narrow peaks and in dips. Those at the Fermi level are averaged over about 0.1 eV, so beside a steep edge they take in its tail.", "The rest of the states lies in shells that aren't named, such as most elements' outer s, or in no orbital, as between the atoms. Most metals' empty p shells aren't projected on, so their neighbours' counts and shares take in part of that weight.", "These states are calculated without spin–orbit coupling, which would split Ir 5d.", "The remaining notes are on the crystal's structure and ground state.", "r²SCAN puts the magnetic metals Cr, Fe and Co too low in energy beside many of their compounds, so one that has been made can seem unstable, most of all where that element is among its competing phases."], "structure": {"cell": {"a": 3.882, "c": 10.109}, "sites": [["Zr", "2g", 0, 0.5, 0.2286], ["Co", "1a", 0, 0, 0], ["Ir", "1b", 0.5, 0.5, 0], ["Ir", "2g", 0, 0.5, 0.637], ["Si", "1c", 0.5, 0.5, 0.5], ["Si", "1d", 0, 0, 0.5], ["Si", "2g", 0, 0.5, 0.8685]], "relaxed_in": "r²SCAN", "starting_structure": "a calculated one from the Alexandria database"}, "values": {"filled_shells": {"Zr 4d": {"electrons_per_atom": 3.0, "centre_eV": -2.39, "lower_mark_eV": -6.7, "upper_mark_eV": -0.2}, "Co 3d": {"electrons_per_atom": 8.0, "centre_eV": -1.76, "lower_mark_eV": -3.8, "upper_mark_eV": -0.7}, "Ir 5d": {"electrons_per_atom": 8.1, "centre_eV": -3.69, "lower_mark_eV": -6.2, "upper_mark_eV": -1.4}, "Si 3p": {"electrons_per_atom": 2.9, "centre_eV": -4.36, "lower_mark_eV": -7.6, "upper_mark_eV": -0.9}}, "states_at_the_fermi_level_per_eV_per_atom": 0.44, "mean_states_per_eV_per_atom_in_ranges_from_the_fermi_level": {"−1.5 to 0 eV": 0.77, "−0.3 to 0 eV": 0.67, "0 to 0.3 eV": 0.31, "0 to 1.5 eV": 0.44}, "shares_at_the_fermi_level_percent": {"Zr 4d": 35, "Ir 5d": 23, "Si 3p": 19, "Co 3d": 11, "the rest": 11}, "states_at_the_fermi_level_per_eV_per_atom_of_its_element": {"Zr 4d": 0.77, "Co 3d": 0.5, "Ir 5d": 0.34, "Si 3p": 0.21}}, "ground_state": {"method": "r²SCAN", "program": "our DFT code", "energy_above_hull_meV_per_atom": 54, "magnetic_order": "none"}, "notes_on_the_results": {"notes": ["Within 1.5 eV of the Fermi level the density of states, per eV and atom and averaged over about 0.1 eV, is highest (0.98) at −1.40 eV. Within 1.5 eV of the Fermi level it is lowest (0.31) at +0.20 eV."]}, "run_times": {"this_property": ["Our DFT code, r²SCAN single point with density of states (10 atoms, 324 k-points, 2,023-point k-mesh for the density of states): 29 s on 16 vCPUs (AMD EPYC)."]}}